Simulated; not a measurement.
{"material": "Sb₂Te₂Se on PtS₂", "family": "stacked monolayers of unlike semiconductors", "design": {"first": "PtS2", "second": "Sb2Te2Se"}, "what": "The band offsets of one monolayer on another. The barrier for an electron is the second sheet's conduction edge less the first's, and for a hole the first's valence edge less the second's. Where a sheet's two faces are of different elements, the one named last faces the other sheet. A polar sheet's free structure may be given either way up. No sheet's stability was tested. Structures are Cartesian, in Å.", "method": "Each free sheet is relaxed in r²SCAN+rVV10 within its structure type, after a rough relaxation in PBEsol. Its band edges against the vacuum are HSE06's, with r²SCAN's shift by spin–orbit coupling. A slightly strained common cell, relaxed in r²SCAN+rVV10, adds the dipole that joining makes. It stands for a twisted or incommensurate stack, on which the spacing and binding depend. The sheets' mixing of states and screening of each other are left out, as are excitons, and an alloy is one ordered cell. All is in VASP, without spin polarisation.", "check_against_measurements": {"summary": "No barrier for electrons was scored against a measurement in this family. Five between dichalcogenides of Mo, W or Pt were missed by 0.07 eV on average (Baranowski 2017, Li 2021, Catanzaro 2023, Zhao 2024, Zhang 2025). The one that was found for another sheet, from MoS₂ into BN, is converted from two measurements for holes that disagree (Xing 2020, Huberich 2026), and the calculation is 1.3 eV under their mean. The barrier for holes failed its check, mostly through doubtful measurements that it missed by up to 2.8 eV, as from WSe₂ into SnS₂ (Zribi 2019). It was 0.4 to 0.5 eV too small into BN from three dichalcogenides (Ulstrup 2019, Sushko 2020, Magorrian 2022), and 0.4 too large from MoSe₂ into PbI₂ (Xiao 2020). From WS₂ into GaS it is 0.97 eV, against 0.58 for stoichiometric GaS and 0.92 for a sulphur-poor film (Lu 2021). The least change below is a guess from those misses. No binding energy was checked.", "properties": {"barrier for electrons": {"bar": "unchecked", "least_change_taken_as_resolved": "0.6 eV"}}, "failed": {"barrier for holes": "an error in a change of 1.12 eV, against a bar of 0.35 and 1.07 for predicting no change, mostly through three doubtful measurements among nine"}}, "caution": "Some of these results are doubtful; see the notes after them.", "first": {"name": "PtS2", "formula": "PtS2", "structure_type": "octahedra, like CdI₂", "edges_against_the_facing_vacuum_eV": {"r2SCAN": {"valence": -6.638, "conduction": -4.574}, "HSE06": {"valence": -7.033, "conduction": -4.344}, "HSE06_with_spin_orbit_shift": {"valence": -6.944, "conduction": -4.323}}, "edges_in_this_cell's_zone": ["0.49 Å⁻¹ from Γ", "0.46 Å⁻¹ from Γ"], "gap_eV": 2.621, "least_direct_gap_eV": 2.742, "vacuum_rise_from_far_to_facing_side_eV": -0.0, "before_relaxing": {"symbols": ["S", "Pt", "S"], "cell": [[3.4463, 0.0, 0.0], [-1.72315, 2.984583, 0.0], [0.0, 0.0, 16.719636]], "positions": [[-0.0, 1.989722, 7.0], [0.0, 0.0, 8.359818], [1.72315, 0.994861, 9.719636]]}, "relaxed": {"symbols": ["S", "Pt", "S"], "cell": [[3.526141, 0.0, 0.0], [-1.76307, 3.053728, 0.0], [0.0, 0.0, 16.491463]], "positions": [[-0.0, 2.035818, 7.0], [-0.0, 0.0, 8.245732], [1.76307, 1.017909, 9.491463]]}}, "second": {"name": "Sb2Te2Se", "formula": "Sb2Te2Se", "structure_type": "five planes, like Bi₂Te₃", "edges_against_the_facing_vacuum_eV": {"r2SCAN": {"valence": -5.104, "conduction": -4.239}, "HSE06": {"valence": -5.261, "conduction": -4.224}, "HSE06_with_spin_orbit_shift": {"valence": -5.204, "conduction": -4.442}}, "edges_in_this_cell's_zone": ["0.13 Å⁻¹ from Γ", "Γ"], "gap_eV": 0.762, "least_direct_gap_eV": 0.949, "vacuum_rise_from_far_to_facing_side_eV": 0.0, "before_relaxing": {"symbols": ["Te", "Sb", "Se", "Sb", "Te"], "cell": [[4.245, 0.0, 0.0], [-2.1225, 3.676278, 0.0], [0.0, 0.0, 18.845763]], "positions": [[0.0, 0.0, 7.0], [0.0, 2.450852, 8.415], [2.1225, 1.225426, 9.422881], [0.0, 0.0, 10.430763], [0.0, 2.450852, 11.845763]]}, "relaxed": {"symbols": ["Te", "Sb", "Se", "Sb", "Te"], "cell": [[4.186684, 0.0, 0.0], [-2.093342, 3.625775, 0.0], [0.0, 0.0, 21.052656]], "positions": [[0.0, 0.0, 7.0], [0.0, 2.417183, 8.733736], [2.093342, 1.208592, 10.526328], [-0.0, 0.0, 12.31892], [0.0, 2.417183, 14.052656]]}}, "alignment": "type I, with both carriers lowest in Sb₂Te₂Se", "barriers_from_first_into_second_eV": {"electron": -0.357, "hole": -1.502}, "stack": {"principal_strains": [[0.0142, 0.0142], [-0.0136, -0.0136]], "spacing_A": 3.419, "rigid_binding_meV_per_A2": 15.54, "rise_of_second_sheet_by_the_dipole_eV": -0.237, "before_relaxing": {"symbols": ["S", "Pt", "S", "S", "Pt", "S", "S", "Pt", "S", "S", "Pt", "S", "Te", "Sb", "Se", "Sb", "Te", "Te", "Sb", "Se", "Sb", "Te", "Te", "Sb", "Se", "Sb", "Te"], "cell": [[7.15261, 0.0, 0.0], [-3.576304, 6.194342, 0.0], [0.0, 0.0, 27.036119]], "positions": [[-0.0, 2.06478, 7.0], [0.0, 0.0, 8.245732], [1.788152, 1.03239, 9.491463], [-1.788152, 5.161951, 7.0], [-1.788152, 3.097171, 8.245732], [-0.0, 4.129561, 9.491463], [3.576305, 2.06478, 7.0], [3.576305, 0.0, 8.245732], [5.364457, 1.03239, 9.491463], [1.788153, 5.161951, 7.0], [1.788153, 3.097171, 8.245732], [3.576305, 4.129561, 9.491463], [3.886305, 2.234781, 20.036119], [2.694203, 0.17, 18.302383], [1.502102, 2.23478, 16.509791], [3.886305, 2.234781, 14.717199], [2.694203, 0.17, 12.983463], [0.31, 4.299561, 20.036119], [-0.882101, 2.234781, 18.302383], [-2.074203, 4.299561, 16.509791], [0.31, 4.299561, 14.717199], [-0.882101, 2.234781, 12.983463], [0.31, 0.17, 20.036119], [2.694204, 4.299562, 18.302383], [5.078406, 0.17, 16.509791], [0.31, 0.17, 14.717199], [2.694204, 4.299562, 12.983463]]}, "relaxed": {"symbols": ["S", "Pt", "S", "S", "Pt", "S", "S", "Pt", "S", "S", "Pt", "S", "Te", "Sb", "Se", "Sb", "Te", "Te", "Sb", "Se", "Sb", "Te", "Te", "Sb", "Se", "Sb", "Te"], "cell": [[7.15261, 0.0, 0.0], [-3.576304, 6.194342, 0.0], [0.0, 0.0, 26.975932]], "positions": [[0.004641, 2.062933, 7.000565], [-0.000287, -7.5e-05, 8.218875], [1.782826, 1.038758, 9.436363], [-1.790422, 5.159847, 7.0], [-1.785676, 3.09578, 8.218485], [0.001488, 4.132096, 9.445104], [3.5775, 2.065505, 7.000238], [3.57485, -6.9e-05, 8.219418], [5.358371, 1.026139, 9.440137], [1.785882, 5.164891, 7.000905], [1.78823, 3.098176, 8.218962], [3.586967, 4.126462, 9.430091], [3.886029, 2.23557, 19.973993], [2.692541, 0.169989, 18.223476], [1.507487, 2.228355, 16.419477], [3.887927, 2.231848, 14.61367], [2.705126, 0.157426, 12.855961], [0.309452, 4.298698, 19.975932], [-0.882533, 2.236257, 18.225377], [-2.081972, 4.299944, 16.420743], [0.310571, 4.30026, 14.609011], [-0.874476, 2.244584, 12.849628], [0.310371, 0.170345, 19.973088], [2.695875, 4.298868, 18.223918], [5.079267, 0.176501, 16.415627], [0.308397, 0.172111, 14.614388], [2.674624, 4.302217, 12.863709]]}}, "notes_on_the_results": {"warnings": ["One barrier is too near zero for this method to settle the type of alignment."]}, "run_times": ["r²SCAN+rVV10 relaxation of a free sheet in VASP, on 9×9 k-points (3 atoms): 196 s on 16 vCPUs (Intel Xeon).", "r²SCAN and HSE06 bands of a free sheet in VASP, on 18×18 k-points (3 atoms): 285 s on 16 vCPUs (AMD EPYC).", "r²SCAN bands of a free sheet with spin–orbit coupling in VASP, on 36×36 k-points (3 atoms): 313 s on 16 vCPUs (AMD EPYC).", "r²SCAN+rVV10 relaxation of a free sheet in VASP, on 8×8 k-points (5 atoms): 935 s on 16 vCPUs (AMD EPYC).", "r²SCAN and HSE06 bands of a free sheet in VASP, on 12×12 k-points (5 atoms): 254 s on 16 vCPUs (AMD EPYC).", "r²SCAN bands of a free sheet with spin–orbit coupling in VASP, on 24×24 k-points (5 atoms): 372 s on 16 vCPUs (AMD EPYC).", "r²SCAN+rVV10 search for the stack's spacing in VASP, on 3×3 k-points (27 atoms): 546 s on 16 vCPUs (AMD EPYC).", "r²SCAN+rVV10 relaxation of the stack in VASP, on 3×3 k-points (27 atoms): 1,139 s on 16 vCPUs (AMD EPYC).", "r²SCAN+rVV10 energy and dipole of the stack in VASP, on 3×3 k-points (27 atoms): 235 s on 16 vCPUs (Intel Xeon).", "r²SCAN+rVV10 energy and dipole of the stack's lower sheet in VASP, on 3×3 k-points (12 atoms): 195 s on 16 vCPUs (AMD EPYC).", "r²SCAN+rVV10 energy and dipole of the stack's upper sheet in VASP, on 3×3 k-points (15 atoms): 244 s on 16 vCPUs (AMD EPYC)."]}